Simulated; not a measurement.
{"formula": "V3Al", "space_group": "Pm-3n", "property": "a calculation that gave no result", "of": {"calculation": "the phonons' Boltzmann equation", "settings": {"functional": "r2SCAN", "temperature": 300, "grain": 100}}, "method": {"name": "the phonons' Boltzmann equation, for the crystal as relaxed in r²SCAN", "program": "dft"}, "notes": ["The remaining notes are on the crystal's structure and ground state.", "A real form can lie above another if it is made at high pressure or temperature. DFT can also misrank two forms, as r²SCAN puts rutile above anatase, and hcp Co above bcc.", "r²SCAN can give a metal moments that are too large, or that the real one lacks, and can choose the wrong order."], "caution": "The crystal's structure or ground state is in some doubt; see the notes after the results.", "structure": {"cell": {"a": 4.843}, "sites": [["V", "6c", 0.25, 0, 0.5], ["Al", "2a", 0, 0, 0]], "relaxed_in": "r²SCAN", "starting_structure": "a calculated one from the Materials Project"}, "ground_state": {"method": "r²SCAN", "program": "dft", "energy_above_hull_meV_per_atom": 19, "magnetic_order": "antiferromagnetic"}, "notes_on_the_results": {"notes": ["The conductivity isn't settled, since in 2 of the first 2 pairs of displaced supercells the electrons settled with other magnetic moments than the crystal's at rest. The supercells have other k-points and another smearing than the ground state, which can change a metal's moments too.", "The remaining notes are on the crystal's structure and ground state.", "The crystal lies 19 meV per atom above another structure of this formula, one built by analogy with a form of Ir₂VAl, in space group P4/mmm.", "In its magnetic order, a distortion strains the crystal by up to 0.9% and shifts atoms by up to 0.06 Å, which is averaged out in the structure that is given."]}, "run_times": {"this_calculation": ["Drawing of randomly displaced supercells: 1 s on 4 vCPUs (Intel Xeon).", "r²SCAN single point, 3 runs (spin-polarised): from 6.6 min (40 atoms, 36 k-points) to 12 min (24 atoms, 48 k-points) on 16 vCPUs, summing to 25 min.", "r²SCAN single point (40 atoms, 36 k-points, spin-polarised): 23 min on 32 vCPUs (Intel Xeon).", "Together these used 19 vCPU-hours."]}}